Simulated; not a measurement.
{"property": "XPS core-level shifts at a defect", "host": "quartz-type GeO₂", "formula": "GeO2", "space_group": "P3_121", "defect": "Hf on a site of Ge next to P on a site of Ge", "symbol": "Hf_Ge–P_Ge(+1)", "charge": 1, "series": ["Core-level shifts of P in quartz-type GeO₂", "Core-level shifts of Hf in quartz-type GeO₂", "Core-level shifts of the host's atoms around a guest on a site of Ge next to P on a site of Ge in quartz-type GeO₂"], "method": "Every value is calculated by DFT, and not measured, in the plane-wave PAW program VASP 6.6.1. The cell has 126 sites, on a lattice from r²SCAN in our DFT code, with one mean-value k-point, a cutoff of 410 eV, a finer grid for the density than usual and the PAW files Ge_d_GW, Hf_sv_GW, O and P_GW. The start is the lowest state of this charge in an earlier search of many sites, shapes and spins, in r²SCAN and HSE06. Its relaxation is in the meta-GGA r²SCAN, as a closed shell. That state's bonds, charges and core levels are used to choose at most three atoms, within 5.5 Å of the defect. On that structure, r²SCAN, the screened hybrid HSE06 and the GGA PBEsol give each one's binding energy as the difference of two total energies (ΔSCF), without and with a whole core hole. Its electron leaves the cell, the valence electrons relax, and the atoms and the other core electrons are held. The hole has no spin, and there is no spin–orbit coupling. Such an energy holds a constant of the PAW file, so only its shift is given, from a reference in the same supercell. Our own code aligns each cell with the perfect one by its far atoms' core levels, and takes out the potential of a charged defect's images, as Kumagai and Oba's point charges (Phys. Rev. B 89, 195205) in the crystal's calculated static permittivity. Bader charges are from critic2, with the smooth valence density summed in the whole density's basins, so they can differ from all-electron ones. The warm-ups start from neutral atoms' density, which in a charged cell draws a harmless warning from VASP's mixer (BRMIX).", "definitions": "A positive shift is to a higher binding energy. It's that between two peaks of one sample, with one Fermi level, in the limit of few defects. A defect that moves the Fermi level also moves all the peaks together, which isn't counted. A charged defect's own potential is counted, with no screening by free carriers or by a nearby defect of the other sign. The initial-state part is from the Kohn–Sham core level in the ground state, and the screening part is the rest, which is negative where the electrons screen the hole better than at the reference. The final state is the one that an SCF with a closed shell reached, and there are no satellites, widths or intensities. Few atoms lie beside a dilute defect, so a shift doesn't show that its peak could be seen. A small v is a vacancy.", "lab_check": "This method missed its lab check, whose mark was a mean miss of 25%. On 36 shifts of a host's atom with one or two known bonds changed, r²SCAN's mean miss was 0.63 eV, or 56% of the measured shifts' mean size (59% in HSE06 and 52% in PBEsol). Of the 34 that were measured at 0.3 eV or more, it gave 33 the right sign and 1 almost no shift, but it gave the smaller shift of Si–H in silicon the wrong sign. All are lines of O, C, Si, Ge or As, so no metal's line was checked, and none was measured at a lone defect in a bulk crystal. They are of the same bond at a surface, at an interface or in a film, where its strain, screening and charge differ. Our shift was too large in 13 of the 14 where our defect was charged (mostly O–H), and too small in 15 of the 22 where it was neutral. On 6 shifts between two forms of a guest, mostly in heavily doped or implanted samples, r²SCAN's mean miss was 2.55 eV (89%), with every sign right. Most of that miss is from two shifts in SiO₂ between forms of opposite charge, which it made about 2.5 times too large.", "known_error": "In our tests in r²SCAN, a cell about twice as large moved 35 shifts at 16 charged defects by a mean 0.02 eV (1.5% of their mean size) and at most 0.08, and 12 shifts at 6 neutral ones by a mean 0.04 eV (6%) and at most 0.15, at a deep defect in silicon. A cutoff of 600 eV with harder PAW files for the light elements moved 20 shifts by a mean 0.01 eV (0.7%). Like atoms' core levels in the perfect cells differ by up to 0.04 eV, and mostly by under 0.01, so a shift of under 0.1 eV means little. Searching 61 defects again, with three times the random moves, found a lower state at 7 of their 183 stable charges (4%).", "notes": ["In our tests on a few gas molecules, the frozen core of this PAW file for P made P 2p shifts about 8% larger than all-electron ΔSCF's in PySCF.", "In our tests on a few gas molecules, this PAW file for Hf, with its frozen core, made Hf 4f shifts from the HfO₂ molecule's line about 0.3 eV (19%) larger than all-electron ΔSCF's in PySCF."], "lines": [{"line": "P 2p", "atom": "P1", "which": "the defect's own P", "neighbours_in_r²SCAN": "4 O at 1.52 to 1.55 Å", "Bader_charge_in_r²SCAN_e": 3.82, "against": "the line of P_Ge(+1) in the same crystal", "shift_eV": {"r²SCAN": -0.21, "HSE06": -0.22, "PBEsol": -0.2}, "agreement_between_methods": "The three methods agree on the sign. They span 0.02 eV, or 10% of their mean size.", "parts_in_r²SCAN_eV": {"initial_state": -0.23, "screening": 0.02}, "alignment_and_images_included_in_r²SCAN_eV": 0.06, "reference_sites_in_r²SCAN": [{"neighbours": "4 O at 1.54 to 1.55 Å", "Bader_charge_e": 3.82}]}, {"line": "Hf 4f", "atom": "Hf2", "which": "the defect's own Hf", "neighbours_in_r²SCAN": "4 O at 1.92 to 2.01 Å", "Bader_charge_in_r²SCAN_e": 2.6, "against": "the line of Hf_Ge(0) in the same crystal", "shift_eV": {"r²SCAN": 1.0, "HSE06": 1.02, "PBEsol": 0.98}, "agreement_between_methods": "The three methods agree on the sign. They span 0.04 eV, or 4% of their mean size.", "parts_in_r²SCAN_eV": {"initial_state": 0.97, "screening": 0.03}, "alignment_and_images_included_in_r²SCAN_eV": 0.55, "reference_sites_in_r²SCAN": [{"neighbours": "4 O at 1.94 Å", "Bader_charge_e": 2.58}]}, {"line": "O 1s", "atom": "O3", "which": "the O whose bonds the defect changes most, or one of several such, which is on or near a site of its own, 1.5 Å from the nearest part of the defect", "neighbours_in_r²SCAN": "1 P at 1.52 Å and 1 Hf at 2.01 Å", "Bader_charge_in_r²SCAN_e": -1.46, "against": "the line of O in the perfect crystal", "shift_eV": {"r²SCAN": 1.53, "HSE06": 1.54, "PBEsol": 1.47}, "agreement_between_methods": "The three methods agree on the sign. They span 0.07 eV, or 5% of their mean size.", "parts_in_r²SCAN_eV": {"initial_state": 1.03, "screening": 0.5}, "alignment_and_images_included_in_r²SCAN_eV": 0.63, "reference_sites_in_r²SCAN": [{"neighbours": "2 Ge at 1.75 to 1.76 Å", "Bader_charge_e": -1.26}]}], "structure_in_r²SCAN": {"shape": "One P lies on a 4-fold site of Ge, with 4 O at 1.52 to 1.55 Å. One Hf lies on a 4-fold site of Ge, with 4 O at 1.92 to 2.01 Å. Those two atoms are 3.29 Å apart.", "largest_force_eV_per_Å": 0.03, "triplet_above_the_closed_shell_at_this_structure_and_k_point_eV": 4.53, "nearest_and_most_shifted_atoms": {"columns": "atom, x, y and z (Å from the defect's middle), Bader charge (e), and initial-state shift (eV; Ge 2p, Hf 4f, O 1s and P 2p) from its own site in the perfect crystal, or for one of the defect's own atoms from its reference", "rows": ["P1 -1.308 0.245 0.968 +3.82 -0.23", "Hf2 1.308 -0.245 -0.968 +2.60 +0.97", "O3 0.127 0.454 0.506 -1.46 +1.03", "O4 -1.895 1.585 1.432 -1.45 +1.47", "O5 -1.372 -0.759 2.148 -1.45 +1.58", "O6 -2.080 -0.318 -0.253 -1.45 +1.51", "O7 0.644 -1.897 -1.688 -1.25 +0.10", "O8 3.106 -0.443 -0.318 -1.25 +0.04", "O9 1.179 1.037 -2.394 -1.24 +0.09", "Ge10 -0.283 -2.083 2.712 +2.53 +1.06", "Ge11 -3.724 -0.100 -0.954 +2.54 +0.93", "Ge12 -2.884 2.203 2.814 +2.54 +0.92", "O13 0.676 -2.438 1.283 -1.26 +0.92", "O14 -4.559 0.579 0.415 -1.25 +0.63", "Ge15 -0.399 -2.241 -3.048 +2.51 +0.37", "Ge16 3.983 0.321 0.982 +2.52 +0.34"]}, "references": {"Hf_Ge(0)": "One Hf lies on a 4-fold site of Ge, with 4 O at 1.94 Å.", "P_Ge(+1)": "One P lies on a 4-fold site of Ge, with 4 O at 1.54 to 1.55 Å."}, "primitive_cell_Å": ["4.9873 0.0000 0.0000", "-2.4936 4.3191 0.0000", "0.0000 0.0000 5.6746"], "supercell_matrix": [[0, 1, -2], [2, -1, 0], [-3, -2, 0]], "nearest_image_Å": 12.4}, "run_times": ["r²SCAN relaxation in VASP, with core levels and a triplet's single point, 3 runs (126 atoms): 945 to 2,221 s each on 16 vCPUs (AMD EPYC).", "r²SCAN relaxation of the perfect cell in VASP, with core levels (126 atoms): 855 s on 16 vCPUs (AMD EPYC).", "r²SCAN single point in VASP, and its Bader charges in critic2, 4 runs (126 atoms): 428 to 512 s each on 16 vCPUs (AMD EPYC, Intel Xeon).", "r²SCAN single points without a core hole and with each, in VASP, from a semilocal warm-up, 4 runs (126 atoms): 513 to 1,467 s each on 16 vCPUs (AMD EPYC, Intel Xeon).", "HSE06 single point without a core hole, in VASP, from a semilocal warm-up, 4 runs (126 atoms): 1,327 to 1,956 s each on 16 vCPUs (AMD EPYC, Intel Xeon).", "HSE06 single point with a core hole, in VASP, from a semilocal warm-up, 6 runs (126 atoms): 1,002 to 1,567 s each on 16 vCPUs (AMD EPYC, Intel Xeon).", "PBEsol single points without a core hole and with each, in VASP, from a semilocal warm-up, 4 runs (126 atoms): 282 to 490 s each on 16 vCPUs (AMD EPYC).", "PBEsol single point without a core hole, in VASP, from a semilocal warm-up (126 atoms): 123 s on 16 vCPUs (AMD EPYC)."]}